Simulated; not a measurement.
{"formula": "Ca2HfZrO6", "space_group": "P2_1/c", "property": "Raman spectrum", "method": {"name": "harmonic modes at Γ, from force constants, Born charges and Raman tensors by perturbation theory in r²SCAN, with Placzek's formula for a powder's areas at 532 nm and 300 K, off resonance", "program": "The DFT code, with our own scripts for the modes, their symmetries and their areas", "known_error": "In our tests on 40 insulators, half of 110 measured Raman lines were met within 1.4%, and nine in ten within 7%; the line of largest area was the one that is measured strongest in 8 of 10 crystals (whose spectra we took from memory), and no efficiency was set against a measured one."}, "notes": ["Strongest means of largest area. Widths aren't calculated, and a narrow line may stand taller.", "Only a few kinds of bond are examined in naming a mode's motion, so it may also stretch others.", "The values leave out spin–orbit coupling.", "The remaining notes are on the crystal's structure and ground state.", "The gap in r²SCAN is typically 20 to 30% too narrow, by our tests."], "caution": "Some of these results are doubtful; see the notes after them.", "values": {"lines_allowed_by_symmetry": 24, "strongest_line_cm-1": 440, "strongest_line_percent_of_area": 16, "strongest_line_efficiency_1e-9_per_cm_per_sr": 36, "total_efficiency_1e-9_per_cm_per_sr": 230, "lines": [{"frequency_cm-1": 141, "symmetry": "Ag", "area_percent_of_strongest": 19, "kinetic_energy_and_motion": "O 71%, Ca 29%"}, {"frequency_cm-1": 163, "symmetry": "Ag", "area_percent_of_strongest": 5, "kinetic_energy_and_motion": "Ca 78%, O 22%"}, {"frequency_cm-1": 178, "symmetry": "Bg", "area_percent_of_strongest": 4, "kinetic_energy_and_motion": "O 83%, Ca 17%"}, {"frequency_cm-1": 186, "symmetry": "Ag", "area_percent_of_strongest": 4, "kinetic_energy_and_motion": "Ca 93%"}, {"frequency_cm-1": 192, "symmetry": "Bg", "area_percent_of_strongest": 4, "kinetic_energy_and_motion": "Ca 93%"}, {"frequency_cm-1": 214, "symmetry": "Bg", "area_percent_of_strongest": 63, "kinetic_energy_and_motion": "Ca 51%, O 49%"}, {"frequency_cm-1": 229, "symmetry": "Bg", "area_percent_of_strongest": 19, "kinetic_energy_and_motion": "Ca 66%, O 34%"}, {"frequency_cm-1": 242, "symmetry": "Bg", "area_percent_of_strongest": 4, "kinetic_energy_and_motion": "O 52%, Ca 48%"}, {"frequency_cm-1": 263, "symmetry": "Ag", "area_percent_of_strongest": 77, "kinetic_energy_and_motion": "Ca 74%, O 26%"}, {"frequency_cm-1": 294, "symmetry": "Ag", "area_percent_of_strongest": 45, "kinetic_energy_and_motion": "O 98%"}, {"frequency_cm-1": 311, "symmetry": "Ag", "area_percent_of_strongest": 5, "kinetic_energy_and_motion": "O 79%, Ca 21%"}, {"frequency_cm-1": 351, "symmetry": "Bg", "area_percent_of_strongest": 6, "kinetic_energy_and_motion": "O 92%"}, {"frequency_cm-1": 365, "symmetry": "Bg", "area_percent_of_strongest": 8, "kinetic_energy_and_motion": "O 88%"}, {"frequency_cm-1": 366, "symmetry": "Ag", "area_percent_of_strongest": 63, "kinetic_energy_and_motion": "O 97%"}, {"frequency_cm-1": 427, "symmetry": "Bg", "area_percent_of_strongest": 18, "kinetic_energy_and_motion": "O 98%"}, {"frequency_cm-1": 433, "symmetry": "Ag", "area_percent_of_strongest": 14, "kinetic_energy_and_motion": "O 100%"}, {"frequency_cm-1": 440, "symmetry": "Ag", "area_percent_of_strongest": 100, "kinetic_energy_and_motion": "O 100%"}, {"frequency_cm-1": 473, "symmetry": "Bg", "area_percent_of_strongest": 27, "kinetic_energy_and_motion": "O 100%"}, {"frequency_cm-1": 558, "symmetry": "Ag", "area_percent_of_strongest": 74, "kinetic_energy_and_motion": "O 100%; stretches Hf–O and Zr–O"}, {"frequency_cm-1": 564, "symmetry": "Bg", "area_percent_of_strongest": 28, "kinetic_energy_and_motion": "O 100%; stretches Hf–O and Zr–O"}, {"frequency_cm-1": 571, "symmetry": "Ag", "area_percent_of_strongest": 37, "kinetic_energy_and_motion": "O 100%; stretches Hf–O and Zr–O"}, {"frequency_cm-1": 721, "symmetry": "Bg", "area_percent_of_strongest": "<1", "kinetic_energy_and_motion": "O 97%; stretches Hf–O and Zr–O"}, {"frequency_cm-1": 761, "symmetry": "Bg", "area_percent_of_strongest": "<1", "kinetic_energy_and_motion": "O 100%; stretches Hf–O and Zr–O"}, {"frequency_cm-1": 782, "symmetry": "Ag", "area_percent_of_strongest": 16, "kinetic_energy_and_motion": "O 100%; stretches Hf–O and Zr–O"}], "optical_modes_by_where_symmetry_allows_them": {"Raman": "12Ag + 12Bg", "infrared": "17Au + 16Bu"}, "mean_electronic_permittivity": 4.17}, "structure": {"cell": {"a": 5.567, "b": 5.753, "c": 9.737, "beta": 124.85}, "sites": [["Ca", "4e", 0.2367, 0.051, 0.7501], ["Hf", "2a", 0, 0, 0], ["Zr", "2d", 0.5, 0, 0.5], ["O", "4e", 0.1407, 0.2016, 0.4436], ["O", "4e", 0.2449, 0.6998, 0.444], ["O", "4e", 0.3549, 0.0401, 0.2489]], "relaxed_in": "r²SCAN", "starting_structure": "a calculated one from the Alexandria database"}, "ground_state": {"method": "r²SCAN", "program": "dft", "energy_above_hull_meV_per_atom": 0, "magnetic_order": "none"}, "notes_on_the_results": {"notes": ["The line at 263 cm⁻¹ is 77% as strong as the strongest, so the calculation's error could make them change places.", "In the vibration at 440 cm⁻¹, with the largest move of an atom taken as 0.1 Å, the first-order changes of length include −0.02 to +0.03 Å for Hf–O (2.08 to 2.09 Å long), −0.03 to +0.03 Å for Zr–O (2.10 Å long) and −0.06 to +0.09 Å for Ca–O (2.33 to 2.65 Å long, and changing most at 2.33).", "For the three strongest lines, the sites with at least 15% of the kinetic energy are: O3 (52%), O2 (26%) and O1 (22%) in the Ag line at 440 cm⁻¹; Ca (74%) in the Ag line at 263 cm⁻¹; O3 (69%) and O1 (16%) in the Ag line at 558 cm⁻¹. An element's sites are numbered in the structure's order.", "A separate calculation of its harmonic spectrum, by frozen waves, found no imaginary mode at its own wavevectors."]}, "run_times": {"this_property": ["r²SCAN DFPT Γ-point phonons, permittivity and Born charges with their ground state (20 atoms, 36 k-points, further k-points of its own for the field's response): 61 s on 16 vCPUs (AMD EPYC).", "r²SCAN DFPT Raman tensors and χ⁽²⁾ with their ground state (20 atoms, 18 k-points, 48-point k-mesh for the density and further k-points of its own for the field's response): 94 s on 16 vCPUs (AMD EPYC).", "Together these used 41 vCPU-minutes."]}}